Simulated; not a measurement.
{"formula": "Th3N4", "space_group": "R-3m", "property": "electric field gradients and quadrupole couplings", "method": {"name": "r²SCAN", "program": "dft", "known_error": "In our tests on 74 crystals, 83 quadrupole couplings of various elements lay typically 10% from the measured ones, and within 25% four times in five, though small ones can be far off."}, "notes": ["The gradients are for atoms at rest. Vzz is the tensor's principal value of largest size. A coupling is the size of eQVzz/h, for the isotope's tabulated quadrupole moment Q (Stone, IAEA, INDC(NDS)-0833, 2021). A site's number counts its element's sites in the structure's order.", "Spin–orbit coupling is left out, which can move the gradients at and beside Th. In our tests it moved some heavy elements' by next to nothing, and Bi's in Bi₂Se₃ by over half.", "We haven't compared a gradient at Th1 and Th2 with measurement, so the known error doesn't cover it.", "The remaining notes are on the crystal's structure and ground state.", "The gap in r²SCAN is typically 20 to 30% too narrow, by our tests."], "values": {"sites": {"Th1": {"Vzz_1e21_V_per_m2": 49.5, "asymmetry": 0.0, "isotope": "229Th", "quadrupole_coupling_size_MHz": 3720, "highest_NQR_line_MHz": 1116}, "Th2": {"Vzz_1e21_V_per_m2": 25.5, "asymmetry": 0.0, "isotope": "229Th", "quadrupole_coupling_size_MHz": 1921, "highest_NQR_line_MHz": 576}, "N1": {"Vzz_1e21_V_per_m2": 1.53, "asymmetry": 0.0, "Vzz_axis": "along c (towards a neighbouring Th)", "isotope": "14N", "quadrupole_coupling_size_MHz": 0.757, "highest_NQR_line_MHz": 0.568}, "N2": {"Vzz_1e21_V_per_m2": 0.096, "asymmetry": 0.0, "Vzz_axis": "along c", "isotope": "14N", "quadrupole_coupling_size_MHz": 0.047, "highest_NQR_line_MHz": 0.035}}}, "structure": {"cell": {"a": 3.874, "c": 27.468}, "sites": [["Th", "3a", 0, 0, 0], ["Th", "6c", 0, 0, 0.2219], ["N", "6c", 0, 0, 0.1325], ["N", "6c", 0, 0, 0.377]], "relaxed_in": "r²SCAN", "starting_structure": "a measured one from the Crystallography Open Database"}, "ground_state": {"method": "r²SCAN", "program": "dft", "energy_above_hull_meV_per_atom": 0, "magnetic_order": "none"}, "notes_on_the_results": {"notes": ["By Löwdin's projections, N1's p orbital along the axis of Vzz holds 1.33 electrons, and the two across it 1.37 each on average; N2's p orbital along the axis of Vzz holds 1.38 electrons, and the two across it 1.38 each on average. These counts move charge from anions to cations, so they compare only between sites with like neighbours, and to about 0.03 electron. In our tests an imbalance of under 0.2 electron followed the gradient poorly."]}, "run_times": {"this_property": ["r²SCAN single point with electric field gradients (7 atoms, 432 k-points): 6 s on 4 vCPUs (AMD EPYC).", "r²SCAN single point (7 atoms, 432 k-points): 7 s on 4 vCPUs (AMD EPYC).", "Together these used 52 vCPU-seconds."]}}